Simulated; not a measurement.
{"formula": "Mg6Ga3Sn", "space_group": "P2_1/c", "property": "orbital make-up of the electronic states", "method": {"name": "r²SCAN, with Löwdin's projections of the states", "program": "our DFT code", "known_error": "In our tests on 61 crystals, our DFT code and VASP agreed within 0.05 eV on a centre and 1 point on a share nine times in ten, but another choice of orbitals often changes a share by 10 to 60% of itself, and typically moves a centre by 0.1 eV, or by 0.3 for an early metal's d and 0.7 for a metal's p."}, "notes": ["Our DFT code projects the states on free atoms' orbitals, made orthogonal by Löwdin's method, and our own script averages over energy, so counts and shares are approximate.", "A shell's centre is the mean energy of the middle 80% of its filled states, over all its element's atoms, and its marks are the means around their 10% and 90% points. Its count includes its share of the bonds, so a formally empty shell has one too.", "Energies are from the Fermi level, and states are counted down to −17 eV. A shell may have gaps between its marks, so its centre is a mean and needn't be a level. Weight in a distant band can pull a mark far out, and the centre too.", "Densities of states are of both spins, and are converged to about 5%, except beside narrow peaks and in dips. Those at the Fermi level are averaged over about 0.1 eV, so beside a steep edge they take in its tail.", "The rest of the states lies in shells that aren't named, such as most elements' outer s, or in no orbital, as between the atoms. Most metals' empty p shells aren't projected on, so their neighbours' counts and shares take in part of that weight.", "These states are calculated without spin–orbit coupling, which would split Sn 5p."], "caution": "The crystal's structure or ground state is in some doubt; see the notes after the results.", "values": {"filled_shells": {"Ga 4s": {"electrons_per_atom": 1.5, "centre_eV": -6.4, "lower_mark_eV": -8.9, "upper_mark_eV": -2.2}, "Ga 4p": {"electrons_per_atom": 3.2, "centre_eV": -2.71, "lower_mark_eV": -6.4, "upper_mark_eV": -0.6}, "Sn 5s": {"electrons_per_atom": 1.6, "centre_eV": -7.59, "lower_mark_eV": -9.3, "upper_mark_eV": -2.6}, "Sn 5p": {"electrons_per_atom": 3.8, "centre_eV": -2.83, "lower_mark_eV": -5.6, "upper_mark_eV": -0.8}}, "states_at_the_fermi_level_per_eV_per_atom": 0.24, "mean_states_per_eV_per_atom_in_ranges_from_the_fermi_level": {"−1.5 to 0 eV": 0.37, "−0.3 to 0 eV": 0.28, "0 to 0.3 eV": 0.29, "0 to 1.5 eV": 0.36}, "shares_at_the_fermi_level_percent": {"Ga 4p": 48, "Sn 5p": 10, "Ga 4s": 7, "Sn 5s": 3, "the rest": 32}, "states_at_the_fermi_level_per_eV_per_atom_of_its_element": {"Ga 4s": 0.056, "Ga 4p": 0.38, "Sn 5s": 0.064, "Sn 5p": 0.24}}, "structure": {"cell": {"a": 8.241, "b": 5.748, "c": 12.083, "beta": 131.83}, "sites": [["Mg", "4e", 0.0924, 0.2599, 0.7411], ["Mg", "4e", 0.213, 0.0966, 0.5488], ["Mg", "4e", 0.4042, 0.5923, 0.5961], ["Ga", "2a", 0, 0, 0], ["Ga", "4e", 0.2302, 0.7012, 0.2372], ["Sn", "2d", 0.5, 0, 0.5]], "relaxed_in": "r²SCAN", "starting_structure": "a calculated one from the Alexandria database"}, "ground_state": {"method": "r²SCAN", "program": "our DFT code", "energy_above_hull_meV_per_atom": 122, "magnetic_order": "none"}, "notes_on_the_results": {"notes": ["Within 1.5 eV of the Fermi level the density of states, per eV and atom and averaged over about 0.1 eV, is highest (0.45) at +1.20 eV. Within 1.5 eV of the Fermi level it is lowest (0.24) at the Fermi level.", "The remaining notes are on the crystal's structure and ground state.", "The crystal's relaxation moved far from the starting structure."]}, "run_times": {"this_property": ["Our DFT code, r²SCAN single point with density of states (20 atoms, 120 k-points, 768-point k-mesh for the density of states): 2.4 min on 16 vCPUs (Intel Xeon)."]}}